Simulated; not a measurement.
{"formula": "Ba2SiSe4", "space_group": "P2_1/m", "property": "large polarons", "method": {"name": "r²SCAN+rVV10, by Fröhlich's model and Feynman's solution of it, from the band masses, the Born charges and the vibrations at Γ, with the response to a field in r²SCAN", "program": "dft", "known_error": "In our tests on six simple semiconductors and halides, the electrons' coupling lay within 20% of the value that follows from measurements in five (listed by Devreese, arXiv:cond-mat/0004497) and was half of it in CuCl (whose measured phonon we took from memory), and holes, edges of d or f bands and compounds of Pb, Bi or Po weren't tested."}, "notes": ["Spin–orbit coupling is left out. Where the edge is made of the p, d or f levels of Se, it can change a mass severalfold, and the other values change with the mass.", "Masses are in electron masses, at the polar phonons' energy from each band edge, and α is the Fröhlich coupling. The model leaves out short-range forces, which can trap a carrier whatever its α.", "Here k is in the reciprocal vectors of the cell that is given.", "The remaining notes are on the crystal's structure and ground state.", "The gap in r²SCAN+rVV10 is typically 20 to 30% too narrow, by our tests."], "caution": "Some of these results are doubtful; see the notes after them.", "values": {"electron_frohlich_coupling": null, "electron_polaron_binding_meV": null, "electron_polaron_mass_m_e": null, "hole_frohlich_coupling": 3.15, "hole_polaron_binding_meV": 59, "hole_polaron_mass_m_e": null, "mean_longitudinal_polar_phonon_meV": 17}, "structure": {"cell": {"a": 6.878, "b": 7.03, "c": 9.194, "beta": 109.24}, "sites": [["Ba", "2e", 0.2088, 0.25, 0.0415], ["Ba", "2e", 0.2956, 0.25, 0.5813], ["Si", "2e", 0.8007, 0.25, 0.2148], ["Se", "2e", 0.589, 0.25, 0.3595], ["Se", "2e", 0.6444, 0.25, 0.9534], ["Se", "4f", 0.0112, 0.5052, 0.277]], "relaxed_in": "r²SCAN+rVV10", "starting_structure": "a calculated one from the Materials Project"}, "ground_state": {"method": "r²SCAN+rVV10", "program": "dft", "energy_above_hull_meV_per_atom": 0, "magnetic_order": "none"}, "notes_on_the_results": {"notes": ["ε∞ is 5.18 and ε₀ is 12.9, and 1/ε∞ − 1/ε₀, as a mean over directions, is 0.114. The longitudinal polar modes that screen most lie between 7 and 55 meV. One mean stands for them only roughly.", "Electrons, at a point near k = (0.16, 0, 0.12): the conductivity mass is 0.63, and α uses ⟨√m⟩² = 0.67. Summed over the polar modes, α is 2.75, and with a mean phonon of 17 meV the length √(ħ/2mω) is 18.4 Å. The polaron is bound by 47.9 meV, and its mass is 1.2. None of these numbers for the electrons counts as a value, since in r²SCAN+rVV10 another valley at the zone-boundary point k = (0.5, 0, 0), or a flat stretch of the band, lies within 0.05 eV of their edge, and the model leaves that out.", "Holes, at Γ: the conductivity mass is 0.55, and α uses ⟨√m⟩² = 1.0. Summed over the polar modes, α is 3.15, and with a mean phonon of 18 meV the length √(ħ/2mω) is 14.5 Å. The polaron is bound by 58.6 meV, and its mass is 3.5. With the band's anisotropy, the coupling is taken to add to the polaron's mass as α = 5.88 would in a round band. By direction and band, the masses run from about 0.19 to 4.7 or more, so one mass stands for them only roughly. The polaron's mass counts as no value, since at so strong a coupling it rises steeply with any error in α, and the carrier may trap itself.", "The remaining notes are on the crystal's structure and ground state.", "Learned potentials relaxed some other structures of this formula and put them higher, and DFT didn't calculate them, so one may still be lower."]}, "run_times": {"this_property": ["r²SCAN+rVV10 finite-difference Γ-point phonons with their ground state (14 atoms, 36 k-points): 2.2 min on 16 vCPUs (AMD EPYC).", "r²SCAN DFPT permittivity and Born charges with their ground state (14 atoms, 36 k-points, 96-point k-mesh for the density and further k-points of its own for the field's response): 99 s on 16 vCPUs (AMD EPYC).", "r²SCAN+rVV10 single point with band energies, 2 runs (14 atoms, 24 k-points): 16 s (bands at 196 k-points) and 16 s (bands at 105 k-points) on 16 vCPUs (AMD EPYC).", "r²SCAN+rVV10 single point with band energies, 2 runs (14 atoms, 24 k-points, bands at 13 k-points): 10 s each on 4 vCPUs (AMD EPYC).", "Together these used 71 vCPU-minutes."]}}